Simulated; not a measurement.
{"formula": "Rb2MgCl4", "space_group": "I4/mmm", "property": "refractive index and optical absorption", "method": {"name": "r²SCAN+rVV10 by independent particles, moved to HSE06's gap, without excitons, local fields, phonons or spin–orbit coupling", "program": "dft", "known_error": "In our tests on 54 crystals with direct gaps over 1.2 eV, it missed the refractive index measured below the gap by 3% on average, while Abbe numbers were about a quarter too high, and absorption near the edge was often only half the measured."}, "notes": ["The onsets rest on HSE06's gap, which is too narrow in such halides, and leave out excitons, which lower a real edge and so take back part of that error. In our tests on five, that gap lay from 1.5 eV under the measured edge of absorption to 0.3 above it.", "The remaining notes are on the crystal's structure and ground state.", "The gap of a halide in r²SCAN+rVV10 is typically 25 to 35% too narrow, by our tests."], "caution": "The crystal's structure or ground state is in some doubt; see the notes after the results.", "structure": {"cell": {"a": 4.949, "c": 16.098}, "sites": [["Rb", "4e", 0, 0, 0.3569], ["Mg", "2a", 0, 0, 0], ["Cl", "4c", 0, 0.5, 0], ["Cl", "4e", 0, 0, 0.1558]], "relaxed_in": "r²SCAN+rVV10", "starting_structure": "a calculated one from the Materials Project"}, "values": {"refractive_index_at_long_wavelengths": 1.62, "electronic_permittivity": 2.63, "refractive_index_at_589_nm": 1.64, "birefringence_at_long_wavelengths": 0.002, "birefringence_at_589_nm": 0.002, "abbe_number": 52, "onset_of_direct_absorption_at_1_per_μm_eV": 6.6, "onset_above_band_gap_eV": 0.24, "onset_of_direct_absorption_at_10_per_μm_eV": 7.27, "direct_absorption_at_589_nm_per_μm": 0, "efficiency_of_an_ideal_solar_cell_0.5_μm_thick_by_direct_absorption_percent": 0.0}, "ground_state": {"method": "r²SCAN+rVV10", "program": "dft", "energy_above_hull_meV_per_atom": 0, "magnetic_order": "none"}, "notes_on_the_results": {"notes": ["Every transition is moved up by 0.71 eV, which makes the least direct gap 6.58 eV, as in HSE06. The band gap in HSE06 is 6.36 eV, and without phonons nothing is absorbed between the two.", "The transition across r²SCAN+rVV10's least direct gap, at Γ, is allowed: its Kane energy 2|p|²/m is 5.13 eV, as a mean over polarisations (7.7 across c and 0.00 along c). That is summed over the 2 transitions within about 0.03 eV of the lowest. Another strong transition lies only 0.05 eV higher, and isn't counted.", "The polarisations' onsets lie close together: their spread, from where one reaches 1 per μm to where all do, is 0.04 eV.", "Up to 14 eV, the mean ε₂, smoothed by 0.1 eV, has a peak of 4.9 at 10.3 eV.", "The remaining notes are on the crystal's structure and ground state.", "Learned potentials relaxed some other structures of this formula and put them higher, and DFT didn't calculate them, so one may still be lower."]}, "run_times": {"this_property": ["HSE06 single point with band energies (7 atoms, 32 k-points, bands at 3 k-points): 7 s on 16 vCPUs (Intel Xeon 6975P-C).", "r²SCAN+rVV10 single point with independent-particle optics (7 atoms, 100 k-points, 50-point k-mesh for the optics, 67 bands, k·p interpolation between the k-points): 46 s on 4 vCPUs (AMD EPYC).", "r²SCAN+rVV10 single point with independent-particle optics (7 atoms, 100 k-points, 1 k-point for the optics, 23 empty bands): 17 s on 4 vCPUs (AMD EPYC).", "Together these used 6.1 vCPU-minutes."]}}